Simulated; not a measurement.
{"series": "XPS lines: the O vacancy in a stack of Al₂O₃ on As-terminated In₀.₅Ga₀.₅As(001), by its depth at interface 1, the upper As-terminated (001) face of In₀.₅Ga₀.₅As under Al₂O₃", "what_changes": "its depth. The atom with the hole differs too, as each member says", "about": "These values are gathered from the members' own records, and the series may have further members that aren't given here. A pair of members is compared in the methods that have both. The methods disagree on it if two put it in opposite orders, each by more than any stated margin, and it's otherwise too close to tell if one is within that margin. Signs are counted likewise. A percentage is null where the mean size is within the margin. Agreement between methods doesn't show that they're right.", "quantities": [{"quantity": "the change that the defect makes in an atom's Al 2p binding energy, in eV, with the defect in charge 0", "methods_and_checks": ["XPS binding energies by ΔSCF in VASP 6.6.1, with plane waves to 420 eV and PAW potentials, in the screened hybrid HSE06, the meta-GGA r²SCAN and the GGA PBEsol, each self-consistent. A binding energy is the total energy with one core electron taken from one atom, less the ground state's, with the atoms held. The valence electrons relax about the hole. The hole is spherical and has no spin, and the other core electrons are frozen, so there are no multiplets, spin–orbit splittings, satellites or widths. The structures were relaxed beforehand in our DFT code's HSE06. The runs have the one k-point (¼, ¼, ¼). The electron leaves the cell, and the hole's periodic images are removed by this study's own solution of Komsa and Pasquarello's model, with the layers' calculated optical permittivities. That leaves a lone hole at its nearest interface, with the thick layer on each side going on for ever, and with any layer of under 8.5 Å between them as it is. No layer has free carriers. The defect has the lowest form that a search found near its site, from starts that were built by rule or proposed by learned potentials. It's named as it was built, and its bonds show what it became. Only a few of the added and near atoms have a hole. Most near ones were picked for a bond to an added atom or for the largest change of their potential in our DFT code, so they aren't typical. Each charge has the spin that a search for lower electronic states found in our DFT code, and keeps it with the hole. Of the charges that stayed at the defect, those given are up to three that HSE06 has lowest as the Fermi level crosses the gap of In₀.₅Ga₀.₅As, with the one at its top, and the neutral one of a bare O vacancy. None under −4 was tried, and those over +4 only for some impurities and added protons. The defect's own images are removed by that model too, with static permittivities, and its cell is lined up with the clean stack at the far atoms. Each binding energy is calculated as a difference from the same line in a gas, and put on an absolute scale by the measured Al 2p at 79.33 eV in Al(C₅H₇O₂)₃ (as given in Schaaf, Lawrence Berkeley Laboratory preprint LBL-4176, 1975, on an old scale that is probably about 0.2 eV low). A shift uses no measured value. The valence edge of In₀.₅Ga₀.₅As is its bulk's, at the layer's middle in the clean stack, in each functional's own bands, and a crystal's includes spin–orbit coupling. Its distance from this cell's last filled level is our DFT code's, with r²SCAN's for PBEsol. A measurement from the Fermi level is higher by that level's height over the edge. Against measurements, this study's HSE06 values (r²SCAN's at metals) were off on average by 0.32 eV (28.4%) in 55 shifts of atoms at interfaces or defects (with the right sign in 50 of the 51 of 0.3 eV or more), 0.33 eV (12.1%) in 16 shifts between layers (with the right sign in 16 of the 16 of 0.3 eV or more) and 0.42 eV (42% of a typical shift of 1 eV) in 38 lines counted from another element's or from a metal's Fermi level. Our marks are 25% with nine right signs in ten for each of the first two groups, and 0.5 eV for the third. By those, the first misses. Without GeO₂'s values, whose miss led us to change Ge's PAW file, the first group was 0.29 eV (26.6%) off, and the first misses. 49 more measured values have no calculated one. A measured peak's assignment to a bonding is itself often inferred, and some were measured on another shell, as Ga's and Ge's 3d. As a test of the frozen core, HSE06's shifts between gas molecules were set against all-electron ΔSCF in PySCF: Al 2p was, on average over 2 shifts, 0.15 eV (12%) off. Each value is one atom's, in one small model, and atoms of one bonding differ by a few tenths of an eV in a glass. The core is frozen but for the hole."], "members": [{"member": "a vacancy of O (built at O246), 1.0 Å into the amorphous Al₂O₃ from interface 1: Al114, 2.1 Å from the defect's centre, with bonds to two As and two O", "note": "With the defect in charge 0, 4 bonds beyond the defect's own atoms have formed or broken, so the changes include a rearrangement of the stack.", "HSE06": -0.95, "r²SCAN": -0.96, "PBEsol": -0.88}, {"member": "a vacancy of O (built at O132), 2.8 Å into the amorphous Al₂O₃ from interface 1: Al157, 1.2 Å from the defect's centre, with bonds to three O and two Al", "note": "Going by the potential at this atom in our DFT code's HSE06, a cell of twice the area would add -0.19 eV to its line.", "HSE06": -1.16, "r²SCAN": -1.22}], "agreement": {"margin": 0.1, "all methods": {"on_each_member's_sign": {"agree": 2, "disagree": 0}, "on_each_pair's_order": {"agree": 1, "disagree": 0}}, "r²SCAN against HSE06": {"on_each_member's_sign": {"agree": 2, "disagree": 0}, "on_each_pair's_order": {"agree": 1, "disagree": 0}, "mean_difference": -0.035, "mean_absolute_difference_as_percent_of_the_mean_size": 3.3, "mean_absolute_difference_in_changes_between_members_as_percent_of_their_mean_size": 23.8}}}, {"quantity": "the change that the defect makes in an atom's O 1s binding energy, in eV, with the defect in charge 0", "methods_and_checks": ["XPS binding energies by ΔSCF in VASP 6.6.1, with plane waves to 420 eV and PAW potentials, in the screened hybrid HSE06, the meta-GGA r²SCAN and the GGA PBEsol, each self-consistent. A binding energy is the total energy with one core electron taken from one atom, less the ground state's, with the atoms held. The valence electrons relax about the hole. The hole is spherical and has no spin, and the other core electrons are frozen, so there are no multiplets, spin–orbit splittings, satellites or widths. The structures were relaxed beforehand in our DFT code's HSE06. The runs have the one k-point (¼, ¼, ¼). The electron leaves the cell, and the hole's periodic images are removed by this study's own solution of Komsa and Pasquarello's model, with the layers' calculated optical permittivities. That leaves a lone hole at its nearest interface, with the thick layer on each side going on for ever, and with any layer of under 8.5 Å between them as it is. No layer has free carriers. The defect has the lowest form that a search found near its site, from starts that were built by rule or proposed by learned potentials. It's named as it was built, and its bonds show what it became. Only a few of the added and near atoms have a hole. Most near ones were picked for a bond to an added atom or for the largest change of their potential in our DFT code, so they aren't typical. Each charge has the spin that a search for lower electronic states found in our DFT code, and keeps it with the hole. Of the charges that stayed at the defect, those given are up to three that HSE06 has lowest as the Fermi level crosses the gap of In₀.₅Ga₀.₅As, with the one at its top, and the neutral one of a bare O vacancy. None under −4 was tried, and those over +4 only for some impurities and added protons. The defect's own images are removed by that model too, with static permittivities, and its cell is lined up with the clean stack at the far atoms. Each binding energy is calculated as a difference from the same line in a gas, and put on an absolute scale by the measured O 1s at 539.9 eV in H₂O (as given in Huang, J. Chem. Theory Comput., 20, 7990, 2024). A shift uses no measured value. The valence edge of In₀.₅Ga₀.₅As is its bulk's, at the layer's middle in the clean stack, in each functional's own bands, and a crystal's includes spin–orbit coupling. Its distance from this cell's last filled level is our DFT code's, with r²SCAN's for PBEsol. A measurement from the Fermi level is higher by that level's height over the edge. Against measurements, this study's HSE06 values (r²SCAN's at metals) were off on average by 0.32 eV (28.4%) in 55 shifts of atoms at interfaces or defects (with the right sign in 50 of the 51 of 0.3 eV or more), 0.33 eV (12.1%) in 16 shifts between layers (with the right sign in 16 of the 16 of 0.3 eV or more) and 0.42 eV (42% of a typical shift of 1 eV) in 38 lines counted from another element's or from a metal's Fermi level. Our marks are 25% with nine right signs in ten for each of the first two groups, and 0.5 eV for the third. By those, the first misses. Without GeO₂'s values, whose miss led us to change Ge's PAW file, the first group was 0.29 eV (26.6%) off, and the first misses. 49 more measured values have no calculated one. A measured peak's assignment to a bonding is itself often inferred, and some were measured on another shell, as Ga's and Ge's 3d. Of the shifts in the first two groups, O's 12 were 0.50 eV (32.1%) off. As a test of the frozen core, HSE06's shifts between gas molecules were set against all-electron ΔSCF in PySCF: O 1s was, on average over 15 shifts, 0.02 eV (1%) off. Each value is one atom's, in one small model, and atoms of one bonding differ by a few tenths of an eV in a glass. The core is frozen but for the hole."], "members": [{"member": "a vacancy of O (built at O246), 1.0 Å into the amorphous Al₂O₃ from interface 1: O154, 2.5 Å from the defect's centre, with bonds to three Al", "note": "With the defect in charge 0, 4 bonds beyond the defect's own atoms have formed or broken, so the changes include a rearrangement of the stack.", "HSE06": -0.23, "r²SCAN": -0.22, "PBEsol": -0.2}, {"member": "a vacancy of O (built at O246), 1.0 Å into the amorphous Al₂O₃ from interface 1: O191, 3.1 Å from the defect's centre, with bonds to two Al", "note": "With the defect in charge 0, 4 bonds beyond the defect's own atoms have formed or broken, so the changes include a rearrangement of the stack.", "HSE06": -1.88, "r²SCAN": -1.87, "PBEsol": -1.76}, {"member": "a vacancy of O (built at O132), 2.8 Å into the amorphous Al₂O₃ from interface 1: O139, 4.1 Å from the defect's centre, with bonds to three Al", "HSE06": -0.26, "r²SCAN": -0.27, "PBEsol": -0.25}, {"member": "a vacancy of O (built at O132), 2.8 Å into the amorphous Al₂O₃ from interface 1: O143, 3.2 Å from the defect's centre, with bonds to three Al", "note": "Going by the potential at this atom in our DFT code's HSE06, a cell of twice the area would add -0.26 eV to its line.", "HSE06": -0.66, "r²SCAN": -0.67, "PBEsol": -0.63}, {"member": "a vacancy of O (built at O132), 2.8 Å into the amorphous Al₂O₃ from interface 1: O154, 2.4 Å from the defect's centre, with bonds to three Al", "HSE06": -0.1, "r²SCAN": -0.09, "PBEsol": -0.08}], "agreement": {"margin": 0.1, "all methods": {"on_each_member's_sign": {"agree": 4, "disagree": 0, "too_close_to_tell": 1}, "on_each_pair's_order": {"agree": 9, "disagree": 0, "too_close_to_tell": 1}}, "r²SCAN against HSE06": {"on_each_member's_sign": {"agree": 4, "disagree": 0, "too_close_to_tell": 1}, "on_each_pair's_order": {"agree": 9, "disagree": 0, "too_close_to_tell": 1}, "mean_difference": 0.002, "mean_absolute_difference_as_percent_of_the_mean_size": 1.6, "mean_absolute_difference_in_changes_between_members_as_percent_of_their_mean_size": 1.5}, "PBEsol against HSE06": {"on_each_member's_sign": {"agree": 4, "disagree": 0, "too_close_to_tell": 1}, "on_each_pair's_order": {"agree": 9, "disagree": 0, "too_close_to_tell": 1}, "mean_difference": 0.042, "mean_absolute_difference_as_percent_of_the_mean_size": 6.7, "mean_absolute_difference_in_changes_between_members_as_percent_of_their_mean_size": 5.8}}}]}